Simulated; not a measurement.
{"reaction": "NiMe2(tmeda) → NiMe(tmeda) + Me", "what": "Loss of Me from dimethyl(tetramethylethylenediamine)nickel as a radical, in the gas", "ligands": {"Me": "methyl", "tmeda": "tetramethylethylenediamine"}, "about": "Each species is calculated as one uncharged molecule in vacuum, in its lowest form found, whatever its form in a real solid, liquid or vapour. Molecules are chosen to fill series, and some have never been made.", "series": ["Loss of Me from MMe2(tmeda) as a radical, in the gas"], "method": {"program": "The DFT code, in Gaussian basis sets, with all electrons and scalar relativity (X2C).", "structures": "Shapes, conformers and spins were searched with the learned potential OrbMol-v2. The lowest few of each spin were then relaxed in PBE0-D3(BJ), which also gave the harmonic vibrations. That used x2c-TZVPPall on C and H, and the energies' basis on other atoms.", "energies": "Single points on those structures, each with a search for lower electronic states, in x2c-TZVPPall (quadruple zeta from K on) with added diffuse functions, and with no counterpoise correction. Open shells are unrestricted, and so is a singlet where that lowers it. Each species has the spin that is lowest in ωB97M-V, which is the main method. ωB97M(2) is a double hybrid. Its second-order term can fail badly for a partly filled d shell, above all in the first row.", "CCSD(T)": "On restricted Hartree–Fock orbitals, in x2c-TZVPPall, plus MP2's change on going to x2c-QZVPPall with added diffuse functions. Hf to Hg instead have cc-pwCVTZ-PP and cc-pwCVQZ-PP, with core potentials. The valence is correlated, with any shells just under it, and the rest is frozen. It isn't extrapolated to a complete basis.", "thermal_terms": "An ideal gas at 1 bar, of rigid rotors with PBE0-D3(BJ)'s unscaled harmonic vibrations. The entropy of modes under about 100 cm⁻¹ is damped by Grimme's formula. Only one conformer counts, so entropies and free energies of floppy molecules are rough. All the methods share these terms, and the spin–orbit shift.", "charges_and_bond_orders": "Intrinsic charges and spin populations come from the DFT code's own form of intrinsic atomic orbitals, and bond orders are Wiberg–Mayer indices in similar orbitals.", "spin_orbit_coupling": "Only degenerate radicals' first-order lowering is counted, from their PBE0 orbitals, or for a free atom from the DFT code's built-in PBE atom."}, "check_against_measurements": "On 30 measured transition metals' bond enthalpies (nearly all to F, Cl or methyl, and none of them to Zr or Hf), ωB97M-V is off by a mean of 18 kJ/mol (4.8%), and passes the marks that were set beforehand. Its changes between like molecules are 23% off, and 47 of the 49 clear ones have the right sign. The other methods' mean errors are PBE0-D3(BJ) 3.7%, r²SCAN-D4 6.2%, ωB97M(2) 5.3%, CCSD(T) 3.8% on 25. CCSD(T)'s leaves out 1 case with a free Cu atom or opposed spins, withheld by a rule made after this check showed that such values can be far off.", "check_of_the_search": "Of 139 random reactions that were searched again, with 2.5 times the effort and other random starts, 0 of 263 species and 2 of 32 saddles came out over 4 kJ/mol lower. The largest fall in a barrier was 41 kJ/mol (13%). The reaction enthalpies moved by a mean of 0.1 kJ/mol (0.04%). That leaves out 1 whose repeat hadn't ended.", "doubts": ["Some of these results are doubtful; see the notes after them."], "products_less_reactants": {"enthalpy_at_298_K_kJ_per_mol": {"ωB97M-V": 193.6, "PBE0-D3(BJ)": 185.9, "r²SCAN-D4": 210.9, "ωB97M(2)": 253.7, "CCSD(T)": 227.8}, "agreement": "The 5 values agree on its sign. They span 68 kJ/mol, or 35% of ωB97M-V's.", "its_parts_kJ_per_mol": {"ωB97M-V electronic energy": 210.6, "spin–orbit shift": 0.0, "PBE0-D3(BJ) zero-point energy": -25.1, "heating to 298 K": 8.1}, "PBE0-D3(BJ)_entropy_at_298_K_J_per_mol_K": 197, "ωB97M-V_Gibbs_energy_at_1_bar_kJ_per_mol": {"298 K": 135, "500 K": 96, "700 K": 58}, "D3(BJ)_dispersion's_part_of_PBE0's_value_kJ_per_mol": 15.7}, "the_broken_bond_in_PBE0-D3(BJ)": {"ligand": "Me", "distances_Å": {"Ni–C": 1.904}, "bond_order": 0.71, "relaxed_force_constant_N_per_m": 207, "ligand's_intrinsic_charge_e": -0.43, "ligand's_Bader_charge_e": -0.38, "electronic_energy_to_part_the_unrelaxed_fragments_kJ_per_mol": 266, "their_relaxation_afterwards_kJ_per_mol": {"the rest": -22, "the ligand": -40}}, "ceilings_on_the_rate": {"method": "A rough ceiling, as no path was searched: the equilibrium constant, times the rate at which the two products would rejoin if every collision of hard spheres 5 Å across did so, and at most kT/h. A barrier to rejoining, a change of spin or the need to line up makes the real rate lower, perhaps by powers of ten. It's the forward rate alone, in the high-pressure limit, so a small molecule at a reactor's pressure can be far slower, and a surface far faster. The rates aren't checked against measurements, and an error of 10 kJ/mol changes one 8-fold at 300 °C. The methods share their entropies, whose error can be tenfold too, and isn't in the spread.", "200 °C": {"log10_of_the_rate_per_s": {"ωB97M-V": -1.2, "PBE0-D3(BJ)": -0.3, "r²SCAN-D4": -3.1, "ωB97M(2)": -7.8, "CCSD(T)": -4.9}, "spread_across_methods_in_powers_of_ten": 7.5, "in_ωB97M-V": {"set_by": "the products' parting", "ΔH_kJ_per_mol": 194, "log10_of_the_prefactor_of_exp(−ΔH/RT)_per_s": 20.3}}, "300 °C": {"log10_of_the_rate_per_s": {"ωB97M-V": 2.5, "PBE0-D3(BJ)": 3.2, "r²SCAN-D4": 0.9, "ωB97M(2)": -3.0, "CCSD(T)": -0.6}, "spread_across_methods_in_powers_of_ten": 6.2, "in_ωB97M-V": {"set_by": "the products' parting", "ΔH_kJ_per_mol": 194, "log10_of_the_prefactor_of_exp(−ΔH/RT)_per_s": 20.2}}, "400 °C": {"log10_of_the_rate_per_s": {"ωB97M-V": 5.0, "PBE0-D3(BJ)": 5.6, "r²SCAN-D4": 3.7, "ωB97M(2)": 0.4, "CCSD(T)": 2.4}, "spread_across_methods_in_powers_of_ten": 5.3, "in_ωB97M-V": {"set_by": "the products' parting", "ΔH_kJ_per_mol": 194, "log10_of_the_prefactor_of_exp(−ΔH/RT)_per_s": 20.1}}}, "species": [{"species": "NiMe2(tmeda)", "name": "dimethyl(tetramethylethylenediamine)nickel", "formula": "C8H22N2Ni", "spin": "singlet", "spins_tried": ["singlet", "triplet"], "electronic_energies_of_other_low_spins_over_this_one_kJ_per_mol": {"triplet": {"ωB97M-V": 32.5, "PBE0-D3(BJ)": 31.5, "r²SCAN-D4": 65.7, "ωB97M(2)": 135.4}}, "starts_relaxed": {"by the learned potential": 82, "by DFT, until clearly higher": 3}, "in_PBE0-D3(BJ)": {"bonds_to_the_centre": [{"ligand": "Me", "count": 2, "distances_Å": {"Ni–C": 1.904}, "bond_order": 0.71, "relaxed_force_constant_N_per_m": 207, "ligand's_intrinsic_charge_e": -0.43}, {"ligand": "tmeda", "count": 1, "binds": "by 2 of its 2 possible donor atoms", "distances_Å": {"Ni–N": [2.069, 2.069]}, "sum_of_those_bonds'_orders": 0.41, "ligand's_intrinsic_charge_e": 0.25}], "angles_degrees": {"C–Ni–C": [87], "C–Ni–N": [94, 178], "N–Ni–N": [85]}, "centre's_charge_e": {"intrinsic": 0.62, "Bader": 0.58}, "dipole_moment_D": 6.75, "highest_filled_level_eV": -4.69, "orbital_gap_eV": 4.24, "zero_point_energy_kJ_per_mol": 786.3, "entropy_at_298_K_J_per_mol_K": 489, "strongest_harmonic_infrared_bands_[cm⁻¹,km/mol]": [[2977, 188], [2996, 188], [3015, 142], [3042, 111], [3096, 104]], "atoms_Å": "Ni 0.000 0.000 0.000; C -1.659 -0.171 0.918; H -1.566 -0.674 1.883; H -2.343 -0.776 0.307; H -2.155 0.792 1.107; C 0.511 -1.653 0.794; H -0.328 -2.336 0.947; H 0.945 -1.456 1.784; H 1.265 -2.202 0.212; C 2.965 0.024 -0.109; N 1.808 0.243 -0.976; C 1.867 -0.693 -2.099; C 1.827 1.626 -1.460; C 0.461 2.014 -1.960; N -0.542 1.773 -0.919; C -0.515 2.846 0.075; C -1.867 1.724 -1.534; H 2.902 0.688 0.752; H 3.902 0.216 -0.649; H 2.961 -1.002 0.250; H 1.827 -1.710 -1.717; H 2.792 -0.555 -2.675; H 1.012 -0.551 -2.757; H 2.116 2.267 -0.625; H 2.582 1.763 -2.246; H 0.194 1.407 -2.827; H 0.451 3.063 -2.287; H -1.249 2.633 0.848; H -0.744 3.815 -0.389; H 0.463 2.900 0.550; H -2.618 1.551 -0.768; H -1.906 0.899 -2.244; H -2.092 2.664 -2.057"}}, {"species": "NiMe(tmeda)", "name": "methyl(tetramethylethylenediamine)nickel", "formula": "C7H19N2Ni", "spin": "doublet", "⟨S²⟩_in_ωB97M-V": 0.758, "starts_relaxed": {"by the learned potential": 40, "by DFT, until clearly higher": 1}, "in_PBE0-D3(BJ)": {"bonds_to_the_centre": [{"ligand": "Me", "count": 1, "distances_Å": {"Ni–C": 1.936}, "bond_order": 0.67, "relaxed_force_constant_N_per_m": 190, "ligand's_intrinsic_charge_e": -0.58}, {"ligand": "tmeda", "count": 1, "binds": "by 2 of its 2 possible donor atoms", "distances_Å": {"Ni–N": [2.072, 2.139]}, "sum_of_those_bonds'_orders": 0.37, "ligand's_intrinsic_charge_e": 0.16}], "angles_degrees": {"C–Ni–N": [114, 162], "N–Ni–N": [84]}, "centre's_charge_e": {"intrinsic": 0.43, "Bader": 0.41}, "centre's_intrinsic_spin_population": 0.95, "dipole_moment_D": 6.44, "highest_filled_level_eV": -3.84, "orbital_gap_eV": 3.4, "zero_point_energy_kJ_per_mol": 683.0, "entropy_at_298_K_J_per_mol_K": 491, "strongest_harmonic_infrared_bands_[cm⁻¹,km/mol]": [[1493, 83], [2979, 372], [2990, 61], [3002, 139], [3112, 55]], "atoms_Å": "Ni 0.000 0.000 0.000; C -1.685 -0.886 -0.348; H -2.144 -0.563 -1.293; H -1.574 -1.976 -0.422; H -2.422 -0.706 0.446; C -0.340 2.532 -1.386; N -0.135 2.134 0.000; C -1.265 2.563 0.811; C 1.131 2.629 0.528; C 2.269 1.742 0.070; N 2.003 0.340 0.406; C 2.859 -0.537 -0.386; C 2.241 0.088 1.826; H 0.486 2.188 -2.007; H -1.249 2.063 -1.758; H -0.427 3.625 -1.480; H -1.376 3.657 0.812; H -2.174 2.110 0.418; H -1.132 2.214 1.835; H 1.067 2.620 1.617; H 1.323 3.670 0.229; H 2.374 1.805 -1.014; H 3.218 2.083 0.508; H 3.924 -0.350 -0.182; H 2.662 -0.381 -1.446; H 2.632 -1.575 -0.146; H 2.008 -0.952 2.048; H 1.592 0.710 2.439; H 3.290 0.288 2.092"}}, {"species": "Me", "name": "methyl radical", "formula": "CH3", "smiles": "[CH3]", "spin": "doublet", "⟨S²⟩_in_ωB97M-V": 0.753}], "notes_on_the_results": {"doubts": ["ωB97M-V's reaction energy is 34 kJ/mol below CCSD(T)'s 245 (both electronic), so the main value is unsure.", "The reaction energy by ωB97M(2) lies 43 kJ/mol outside the range of ωB97M-V, PBE0-D3(BJ) and r²SCAN-D4. Either side may be wrong, as where one determinant describes a species badly."]}, "run_times": ["search over shapes, conformers and spins, with the learned potential OrbMol-v2, 3 runs (4 to 33 atoms): 14 to 849 s each on 4 vCPUs (AMD EPYC).", "PBE0-D3(BJ) relaxations and vibrations, in the DFT code, 2 runs (29 to 33 atoms): 655 to 1,552 s each on 16 vCPUs (AMD EPYC).", "single points in four functionals, with PBE0's charges and bond orders, in the DFT code, 3 runs (29 to 33 atoms): 457 to 807 s each on 16 vCPUs (AMD EPYC).", "PBE0-D3(BJ) relaxations and vibrations, in the DFT code (4 atoms): 14 s on 4 vCPUs (Intel Xeon).", "single points in four functionals, with PBE0's charges and bond orders, in the DFT code (4 atoms): 15 s on 4 vCPUs (AMD EPYC).", "CCSD(T) in a triple-zeta basis, and MP2 in a quadruple-zeta one, in the DFT code (33 atoms): 105 s on one H200.", "CCSD(T) in a triple-zeta basis, and MP2 in a quadruple-zeta one, in the DFT code (29 atoms): 280 s on one H100.", "CCSD(T) in a triple-zeta basis, and MP2 in a quadruple-zeta one, in the DFT code (4 atoms): 4 s on 4 vCPUs (AMD EPYC).", "PBE0-D3(BJ) single points of the two unrelaxed fragments, in the DFT code (29 atoms): 52 s on 8 vCPUs (AMD EPYC)."]}